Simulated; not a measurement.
{"formula": "La2Pd5Sb3", "space_group": "Cmc2_1", "property": "Bader charges", "method": {"name": "r²SCAN, with Bader's analysis of the density", "program": "our DFT code", "known_error": "In our tests on over 100 crystals, our DFT code's and VASP's mean charges of an element differed by 0.01 e in the median, and by about 0.3 e at most, in perchlorates, where our DFT code's match a calculation with all the electrons."}, "notes": ["Sites are numbered by element in the order of the structure's list, and are given only where an element's atoms differ by 0.05 e or more.", "A Bader charge is not an oxidation state: in a salt it's usually smaller, and in an alloy it also counts how the atoms share the space.", "Our own script averages the atoms' charges, and gives any maximum of the density on a bond between two like atoms of a non-metal or metalloid to those atoms.", "Electrons between the atoms, as in an electride, count as an atom's unless the density has a maximum there.", "The values leave out spin–orbit coupling."], "caution": "The crystal's structure or ground state is in some doubt; see the notes after the results.", "values": {"mean_charges_e": {"La": 1.58, "Pd": -0.5, "Sb": -0.22}, "charges_of_unlike_sites_e": {"Pd1": -0.44, "Pd2": -0.35, "Pd3": -0.57, "Pd4": -0.36, "Pd5": -0.75, "Sb1": -0.45, "Sb2": 0.23, "Sb3": -0.46}, "mean_basin_volumes_Å3": {"La": 22.1, "Pd": 19.8, "Sb": 24.7}}, "structure": {"cell": {"a": 4.52, "b": 24.932, "c": 7.706}, "sites": [["La", "4a", 0, -0.0036, 0.0278], ["La", "4a", 0, 0.3345, 0], ["Pd", "4a", 0, 0.1143, 0.8612], ["Pd", "4a", 0, 0.2089, 0.1201], ["Pd", "4a", 0, 0.2294, 0.7352], ["Pd", "4a", 0, 0.3684, 0.5692], ["Pd", "4a", 0, 0.4584, 0.7904], ["Sb", "4a", 0, 0.1075, 0.2583], ["Sb", "4a", 0, 0.274, 0.4199], ["Sb", "4a", 0, 0.4341, 0.2658]], "relaxed_in": "r²SCAN", "starting_structure": "a calculated one from the Alexandria database"}, "ground_state": {"method": "r²SCAN", "program": "our DFT code", "energy_above_hull_meV_per_atom": 53, "magnetic_order": "none"}, "notes_on_the_results": {"notes": ["The remaining notes are on the crystal's structure and ground state.", "The crystal's relaxation moved far from the starting structure."]}, "run_times": {"this_property": ["Our DFT code, r²SCAN single point with Bader charges (20 atoms, 288 k-points): 84 s on 16 vCPUs (Intel Xeon)."]}}